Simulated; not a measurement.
{"formula": "Ca3SiO", "space_group": "Imma", "property": "infrared spectrum", "method": {"name": "r²SCAN, from the harmonic vibrations at Γ and the Born charges", "program": "dft", "known_error": "In our tests of r²SCAN on 200 measured infrared and Raman lines of 41 crystals, half of the frequencies were within 1.6% and nine in ten within 7%, soft ones worst, but no intensity was compared with a measurement."}, "notes": ["By symmetry, the optical modes are 3Ag + 2B1g + 3B2g + 4B3g, seen in Raman spectra alone; 5B1u + 4B2u + 4B3u, seen in infrared spectra alone; and 2Au, seen in neither.", "The lines are at their harmonic, transverse frequencies. Stability away from Γ wasn't calculated. Only some are described one by one, mostly the strongest. Intensities are areas, averaged over directions and for a mole of the formula as it's written. A relative one has the largest as 100, and is null where symmetry forbids the line. Brackets give the direction of the field that is absorbed. Only the main shares of the kinetic energy are given. A line with no motion named may still stretch bonds.", "The remaining notes are on the crystal's structure and ground state.", "A measured crystal that otherwise matches it is reported with a distortion to a lower symmetry, which the calculated one lacks."], "caution": "Some of these results are doubtful; see the notes after them.", "values": {"infrared_active_lines": 13, "strongest_line_cm-1": 165, "its_intensity_km_per_mol": 924, "total_intensity_km_per_mol": 4684, "highest_polar_longitudinal_frequency_cm-1": 396, "lines": [{"frequency_cm-1": 13, "symmetry": "B1g", "relative_intensity": null, "raman_active": true, "kinetic_energy": "Ca 100%"}, {"frequency_cm-1": 147, "symmetry": "B1u (∥ c)", "relative_intensity": 5, "raman_active": false, "kinetic_energy": "Ca 96%"}, {"frequency_cm-1": 165, "symmetry": "B3u (∥ a)", "relative_intensity": 100, "raman_active": false, "kinetic_energy": "Si 76%, Ca 24%"}, {"frequency_cm-1": 169, "symmetry": "B2u (∥ b)", "relative_intensity": 97, "raman_active": false, "kinetic_energy": "Si 79%, Ca 21%"}, {"frequency_cm-1": 186, "symmetry": "B1u (∥ c)", "relative_intensity": 96, "raman_active": false, "kinetic_energy": "Si 76%, Ca 24%"}, {"frequency_cm-1": 270, "symmetry": "B1u (∥ c)", "relative_intensity": 7, "raman_active": false, "kinetic_energy": "Ca 90%"}, {"frequency_cm-1": 342, "symmetry": "B2u (∥ b)", "relative_intensity": 62, "raman_active": false, "kinetic_energy": "O 83%, Ca 15%", "motion": "stretches Ca–O"}, {"frequency_cm-1": 345, "symmetry": "B3u (∥ a)", "relative_intensity": 64, "raman_active": false, "kinetic_energy": "O 83%, Ca 15%", "motion": "stretches Ca–O"}, {"frequency_cm-1": 345, "symmetry": "B1u (∥ c)", "relative_intensity": 62, "raman_active": false, "kinetic_energy": "O 82%, Ca 16%", "motion": "stretches Ca–O"}, {"frequency_cm-1": 393, "symmetry": "B2u (∥ b)", "relative_intensity": 2, "raman_active": false, "kinetic_energy": "O 100%", "motion": "stretches Ca–O"}], "all_absorbing_lines_cm-1": [133, 147, 165, 169, 186, 265, 267, 270, 342, 345, 345, 390, 393], "their_relative_intensities": [3, 5, 100, 97, 96, 4, 5, 7, 62, 64, 62, 2, 2]}, "structure": {"cell": {"a": 6.637, "b": 9.388, "c": 6.66}, "sites": [["Ca", "4e", 0, 0.25, 0.0368], ["Ca", "8g", 0.25, 0.5185, 0.25], ["Si", "4e", 0, 0.25, 0.5011], ["O", "4a", 0, 0, 0]], "relaxed_in": "r²SCAN", "starting_structure": "a calculated one from the Materials Project"}, "ground_state": {"method": "r²SCAN", "program": "dft", "energy_above_hull_meV_per_atom": 0, "magnetic_order": "none"}, "notes_on_the_results": {"notes": ["The second strongest line, at 169 cm⁻¹, is 97% as strong as the strongest, so a small error could make them change places.", "The Born charges, as means over directions and each element's atoms, are 2.36 for Ca, −3.92 for Si and −3.16 for O.", "The lowest vibration at Γ, at 13 cm⁻¹, is too near zero to tell whether the crystal would distort.", "The remaining notes are on the crystal's structure and ground state.", "In r²SCAN, a gap as narrow as this crystal's is often half the real one, or less."]}, "run_times": {"this_property": ["r²SCAN DFPT Γ-point phonons, permittivity and Born charges with their ground state (10 atoms, 192 k-points, 1,960-point k-mesh for the field's response in a reduced basis): 9.1 min on 16 vCPUs (AMD EPYC)."]}}